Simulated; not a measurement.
{"formula": "Sr3LaP3", "space_group": "P2_13", "property": "surface energy and band edges", "of": {"face": "(1 0 0)", "termination": "half a plane of P, with SrLa at 0.58 Å beneath it as cut"}, "method": {"name": "r²SCAN+rVV10 on a slab, with HSE06 for the band edges that are marked so", "program": "dft", "known_error": "In our tests on ten faces, ionisation energies were on average 0.4 eV off in HSE06 and 0.8 in r²SCAN, and up to 1.1 and 1.7 too low (MgO), and seven faces' affinities 0.3 and 0.4 eV off on average, and up to 0.9 and 1.2; the surface energy is untested."}, "notes": ["The band edges are the crystal's own, and leave out the face's states in the gap.", "The cut leaves half of one plane on each side, and a face that ends in a whole plane can have very different values.", "The slab is bare and stoichiometric. A learned potential (PET-OMat) chose its cut and starting positions, from which r²SCAN+rVV10 relaxed it, with its middle held. A reconstruction may have been missed.", "The remaining notes are on the crystal's structure and ground state.", "The gap in r²SCAN+rVV10 is typically 20 to 30% too narrow, by our tests."], "caution": "Some of these results are doubtful; see the notes after them.", "structure": {"cell": {"a": 9.18}, "sites": [["Sr", "4a", 0.0658, 0.0658, 0.0658], ["Sr", "4a", 0.5692, 0.5692, 0.5692], ["Sr", "4a", 0.8138, 0.8138, 0.8138], ["La", "4a", 0.3126, 0.3126, 0.3126], ["P", "12b", 0.0079, 0.2505, 0.3783]], "relaxed_in": "r²SCAN+rVV10", "starting_structure": "a guess, made by putting other elements into another crystal's structure, and relaxing or resizing it with learned potentials", "slab": {"atoms": 84, "thickness_A": 27.5, "surface_cell": {"a": 9.18, "b": 9.18, "gamma": 90.0}}}, "values": {"surface_energy_J_per_m2": 1.03, "ionisation_energy_eV": 3.66, "electron_affinity_eV": 2.16, "ionisation_energy_hse06_eV": 3.77, "electron_affinity_hse06_eV": 1.95, "gap_at_face_eV": 1.26, "filled_surface_states_above_valence_top_eV": 0.12, "empty_surface_states_below_conduction_bottom_eV": 0.12, "tensile_surface_stress_averaged_over_directions_N_per_m": 0.4, "outer_atoms_move_out_from_slab_middle_A": {"P": -0.08}}, "ground_state": {"method": "r²SCAN+rVV10", "program": "dft", "energy_above_hull_meV_per_atom": 7, "magnetic_order": "none"}, "notes_on_the_results": {"notes": ["The cut breaks 14.2 Sr–P (3.03 to 3.37 Å) and 4.7 La–P (2.92 to 3.41 Å) bonds per nm², besides 2.4 Sr–La (3.62 Å) contacts, for the two new faces together.", "Another cut of this face, which the learned potential puts about as low or lower, wasn't calculated to the end or failed a check.", "The remaining notes are on the crystal's structure and ground state.", "The crystal lies 7 meV per atom above another structure of this formula, one from our own calculations in space group R3c."]}, "run_times": {"this_property": ["The learned potential PET-OMat, first guess at the structure, which DFT may not use (28 atoms): 10 s on 4 vCPUs (AMD EPYC).", "The learned potential PET-OMat, screening and relaxations of candidate slabs, 6 runs: from 83 s (at most 128 atoms, 1 face) to 6.6 min (at most 128 atoms, 9 faces) on 16 vCPUs, summing to 17 min.", "r²SCAN+rVV10 relaxation in a fixed cell, 11 runs (cell with vacuum): from 38 s (56 atoms, 4 k-points, 6 steps) to 7.0 min (140 atoms, 6 k-points, 9 steps) on 16 vCPUs (AMD EPYC), summing to 22 min.", "r²SCAN+rVV10 single point, 21 runs: from 18 s (56 atoms, 4 k-points, cell with vacuum) to 4.4 min (140 atoms, 8 k-points, cell with vacuum) on 16 vCPUs (AMD EPYC), summing to 29 min.", "r²SCAN+rVV10 single point, 2 runs (28 atoms): 22 s (3×3×3 k-mesh) and 41 s (20 k-points) on 4 vCPUs (AMD EPYC).", "r²SCAN+rVV10 single point with band energies, 5 runs (cell with vacuum): from 2.4 min (84 atoms, 9 k-points, bands at 12 k-points) to 6.2 min (140 atoms, 8 k-points, bands at 9 k-points) on 16 vCPUs (AMD EPYC), summing to 22 min.", "r²SCAN+rVV10 single point with band energies (28 atoms, 3×3×3 k-mesh, bands at 1 k-point): 20 s on 4 vCPUs (AMD EPYC).", "HSE06 single point, 6 runs: from 29 s (28 atoms, 3×3×3 k-mesh) to 3.0 min (84 atoms, 2 k-points, cell with vacuum) on 16 vCPUs (AMD EPYC), summing to 13 min.", "Together these used 28 vCPU-hours.", "These runs were for 7 cuts of its faces together."]}}